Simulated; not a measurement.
{"material": "amorphous SiO₂/largely crystalline HfO₂ with an oxide layer of 50% In and 50% Sn", "family": "dipole layers between amorphous silica and largely crystalline hafnia", "design": {"dopant": "Sn", "codopant": "In", "share": 50}, "added_cations_1e14_per_cm2": {"In": 3.63, "Sn": 3.63}, "method": "Learned potentials made this structure. NEP89 quenched the two films, and PET-MAD relaxed them, and then, with every mass set to 25 u, melted the middle of the stack at 5000 K, held it at 3200 K for 4.5 ps, cooled it to 1400 K in 9 ps and then to 100 K, and relaxed it. r²SCAN at 500 eV (PAW, Γ point, dipole correction) then relaxed it for up to 12 steps, towards 0.12 eV/Å. Atoms tagged 0 stayed where the potentials put them, and those tagged 2 moved as one body. The undoped stacks' and crystalline oxides' values were calculated beforehand in the DFT code, with the same PAW files. A threshold shift is the vacuum step of a blank, which is the same stack with a layer of HfO₂, less this stack's.", "check_against_measurements": "This method missed its check: for six elements, differences between mean shifts were 0.32 V off, where 0.25 was allowed and predicting no change gives 0.44. That supports a large change's direction, and not its size. The other quantities are unchecked. No measured shift was compared for In. No measured shift was compared for Sn.", "limits": "There is no silicon channel, gate metal or fixed charge, and the layer was put at the interface by hand. The potentials have no explicit long-range electrostatics. PET-MAD's energies favour large dipoles more than r²SCAN's do, so it probably exaggerates differences between layers. The slab's free faces can set its gap. The melt's height is fixed by an assumed volume for each oxide, which the added thickness mostly repeats.", "note": "This is one small glass. Its step scatters from glass to glass by 0.6 to 1.2 V, depending on the layer, so only the mean of many is a prediction. A state's shares are as the DFT code divides it among the atoms, and another division would give other shares.", "zero_of_the_shifts": "The blank only adds HfO₂ to HfO₂, which should shift nothing, yet its vacuum step lies 0.26 ± 0.05 V from that of the stack with no layer, for an unknown cause. So the zero of these shifts is unsure by about that much, and those from the blank were mostly more negative than the measured ones. This layer's mean shift is negative from the blank and positive from the stack with no layer, so the calculation doesn't show which way it moves a threshold.", "threshold_shift_of_all_cells_V": {"mean": -0.106, "standard_error": 0.069, "cells": 125, "mean_from_the_stack_with_no_layer": 0.149}, "r2SCAN": {"vacuum_step_hafnia_less_silica_eV": -1.493, "slab_gap_eV": 2.782, "highest_filled_state_shares": {"O": 0.94, "Si": 0.01, "Hf": 0.01, "Sn": 0.01, "In": 0.04}, "lowest_empty_state_shares": {"O": 0.58, "Si": 0.02, "Hf": 0.09, "Sn": 0.19, "In": 0.13}, "threshold_shift_V": -0.298, "largest_force_left_eV_per_angstrom": 1.047, "dopants": {"In": {"effective_coordination_number": 5.05, "oxygen_bond_angstrom": 2.153, "share_of_its_oxygens_on_Si": 0.21, "share_of_its_oxygens_on_Hf": 0.74}, "Sn": {"effective_coordination_number": 5.37, "oxygen_bond_angstrom": 2.067, "share_of_its_oxygens_on_Si": 0.14, "share_of_its_oxygens_on_Hf": 0.77}}, "Si_O_Si_bridges": 46, "oxygens_on_one_Si": 4, "O_O_bonds": 0}, "structure_from_the_learned_potentials": {"cell_angstrom": [10.5, 10.5, 29.0], "elements": "O O Si O Si O Si O O O O Si O Si O O Si O O O O O O Si O O O O Si O O O Si Si Si O O Si O O Si O Si O O Si Si O O Si O Si Si O Si Si O O O O O O O O O O O Si O O Si Si Hf O O Hf O Hf Hf O O O O O O Hf O Hf O O O O O Hf Hf O Hf Hf O O Hf Hf O O Hf Hf Hf O O Hf O Hf O O O O O O Hf Hf O O O Hf O Hf O O O O O O O O O O O O Hf O O O Hf Hf O O O Sn O O Sn In O O Sn O In O O O In In O Sn O O", "tags": "1110001100010010101011111100111101111010010011000101000010111001101101012222221122122222112122221221112112112121112222121212112111211111211211211111111111111111111111", "positions_angstrom": [[7.375, 2.753, 10.416], [3.321, 5.357, 9.938], [0.518, 6.265, 10.898], [10.055, 2.446, 8.914], [4.059, 4.326, 5.964], [10.076, 6.903, 7.756], [3.275, 5.491, 11.556], [6.387, 0.256, 10.75], [9.13, 8.247, 5.877], [6.52, 6.773, 7.719], [8.006, 0.011, 5.809], [5.116, 9.727, 10.674], [5.602, 4.932, 5.898], [1.937, 6.441, 5.656], [1.137, 7.218, 9.707], [5.473, 0.71, 6.547], [6.032, 5.69, 11.727], [7.048, 4.171, 7.951], [7.234, 6.725, 11.957], [9.766, 10.467, 7.662], [9.135, 0.359, 10.138], [5.568, 8.384, 9.83], [4.031, 0.224, 9.944], [3.964, 1.64, 9.195], [5.345, 2.486, 8.938], [9.857, 7.107, 11.615], [3.003, 5.303, 5.118], [2.064, 6.485, 7.282], [8.958, 0.089, 11.723], [8.034, 1.256, 12.392], [1.291, 4.104, 8.792], [3.523, 4.106, 12.411], [3.913, 1.186, 6.391], [8.379, 7.658, 11.302], [6.464, 3.604, 9.36], [4.512, 9.322, 12.088], [1.788, 6.035, 11.906], [9.46, 9.825, 6.172], [6.072, 4.922, 10.268], [7.665, 1.368, 8.004], [1.809, 9.397, 5.914], [8.097, 7.704, 9.693], [6.841, 5.403, 6.896], [6.835, 9.361, 7.923], [8.351, 9.124, 11.972], [0.347, 3.415, 9.942], [6.793, 7.977, 8.778], [0.389, 10.054, 5.388], [3.007, 0.001, 5.681], [4.877, 3.501, 13.104], [3.948, 2.685, 5.672], [2.879, 4.216, 8.9], [1.074, 7.456, 8.117], [0.328, 6.162, 5.351], [9.141, 1.09, 8.678], [9.542, 6.713, 6.229], [4.631, 3.024, 14.626], [3.537, 4.511, 7.445], [1.31, 3.656, 16.17], [5.416, 2.211, 12.214], [10.284, 4.826, 10.567], [3.166, 1.264, 7.836], [1.465, 8.93, 7.477], [0.777, 2.504, 11.276], [4.574, 6.408, 11.874], [2.218, 7.992, 5.152], [10.419, 0.238, 12.485], [6.759, 1.657, 11.471], [8.254, 5.712, 6.116], [3.109, 2.847, 9.811], [6.946, 0.243, 7.053], [0.706, 1.728, 12.718], [9.857, 8.883, 23.444], [2.853, 2.386, 21.876], [8.102, 4.79, 23.871], [8.105, 0.976, 22.356], [9.851, 2.388, 21.873], [4.604, 0.976, 22.359], [3.15, 7.747, 16.435], [0.924, 0.723, 16.214], [2.853, 7.633, 21.859], [1.105, 10.028, 23.876], [8.127, 6.554, 20.295], [8.108, 10.032, 23.877], [9.855, 5.106, 22.056], [6.355, 8.884, 23.448], [6.353, 10.36, 22.067], [1.106, 6.221, 22.339], [6.079, 4.591, 12.932], [8.084, 1.326, 20.275], [4.601, 10.031, 23.882], [10.13, 8.999, 17.93], [9.86, 7.634, 21.856], [2.855, 3.639, 23.457], [6.354, 3.642, 23.452], [8.102, 2.346, 23.828], [2.809, 2.629, 19.755], [9.853, 3.64, 23.455], [9.856, 10.36, 22.061], [7.528, 3.507, 15.915], [4.643, 5.124, 18.669], [7.869, 4.703, 17.518], [4.606, 2.344, 23.832], [4.636, 6.448, 20.254], [4.485, 10.465, 18.213], [1.105, 0.975, 22.355], [9.723, 2.622, 19.721], [1.137, 6.526, 20.145], [1.105, 7.585, 23.815], [9.863, 7.659, 19.715], [1.105, 4.784, 23.873], [1.033, 4.949, 17.746], [4.562, 6.573, 15.786], [9.767, 6.286, 18.157], [6.355, 5.107, 22.051], [8.108, 7.591, 23.81], [6.35, 2.386, 21.872], [2.856, 5.104, 22.059], [2.79, 7.843, 19.762], [8.105, 6.224, 22.337], [3.101, 6.554, 18.195], [4.606, 4.788, 23.873], [9.743, 3.774, 17.54], [2.854, 8.882, 23.447], [1.136, 1.259, 20.23], [8.248, 10.322, 17.925], [1.1, 2.341, 23.829], [2.72, 1.246, 18.228], [5.987, 0.42, 14.4], [8.056, 3.73, 19.469], [6.357, 7.637, 21.858], [2.653, 9.163, 18.016], [10.195, 8.627, 14.762], [4.57, 3.728, 20.104], [2.78, 9.15, 14.852], [1.078, 9.045, 20.006], [4.608, 7.59, 23.81], [4.669, 1.438, 16.66], [6.352, 2.414, 19.703], [2.855, 10.358, 22.063], [6.039, 3.759, 18.03], [4.553, 1.199, 20.09], [4.605, 6.223, 22.338], [1.069, 10.476, 18.553], [6.339, 6.39, 18.168], [8.165, 6.227, 16.054], [10.436, 2.473, 13.88], [6.433, 7.69, 19.811], [7.928, 8.78, 16.636], [8.256, 1.035, 16.198], [9.698, 7.575, 16.411], [6.36, 7.485, 16.254], [4.888, 8.994, 16.822], [9.838, 1.109, 18.363], [6.419, 1.853, 15.683], [2.06, 0.95, 13.421], [9.946, 2.369, 15.909], [1.178, 6.75, 16.454], [1.007, 3.74, 19.497], [7.991, 8.941, 19.462], [4.176, 10.353, 13.774], [3.072, 2.654, 16.244], [3.067, 3.975, 18.005], [0.993, 10.052, 14.615], [4.77, 8.902, 19.604], [6.452, 0.741, 18.318]]}, "structure_after_r2SCAN": {"cell_angstrom": [10.5, 10.5, 29.0], "elements": "O O Si O Si O Si O O O O Si O Si O O Si O O O O O O Si O O O O Si O O O Si Si Si O O Si O O Si O Si O O Si Si O O Si O Si Si O Si Si O O O O O O O O O O O Si O O Si Si Hf O O Hf O Hf Hf O O O O O O Hf O Hf O O O O O Hf Hf O Hf Hf O O Hf Hf O O Hf Hf Hf O O Hf O Hf O O O O O O Hf Hf O O O Hf O Hf O O O O O O O O O O O O Hf O O O Hf Hf O O O Sn O O Sn In O O Sn O In O O O In In O Sn O O", "tags": "1110001100010010101011111100111101111010010011000101000010111001101101012222221122122222112122221221112112112121112222121212112111211111211211211111111111111111111111", "positions_angstrom": [[7.423, 2.74, 10.361], [3.252, 5.398, 9.92], [0.538, 6.291, 10.893], [10.055, 2.446, 8.914], [4.059, 4.326, 5.964], [10.076, 6.903, 7.756], [3.27, 5.546, 11.535], [6.418, 0.243, 10.753], [9.13, 8.247, 5.877], [6.52, 6.773, 7.719], [8.006, 0.011, 5.809], [5.13, 9.726, 10.691], [5.602, 4.932, 5.898], [1.937, 6.441, 5.656], [1.138, 7.258, 9.71], [5.473, 0.71, 6.547], [6.029, 5.725, 11.665], [7.048, 4.171, 7.951], [7.22, 6.773, 11.921], [9.766, 10.467, 7.662], [9.176, 0.315, 10.101], [5.586, 8.382, 9.835], [4.071, 0.227, 9.924], [3.985, 1.647, 9.187], [5.373, 2.465, 8.904], [9.847, 7.09, 11.604], [3.003, 5.303, 5.118], [2.064, 6.485, 7.282], [8.971, 0.09, 11.673], [8.114, 1.294, 12.312], [1.317, 4.083, 8.682], [3.524, 4.162, 12.376], [3.913, 1.186, 6.391], [8.392, 7.672, 11.269], [6.475, 3.586, 9.346], [4.497, 9.298, 12.075], [1.795, 6.1, 11.926], [9.46, 9.825, 6.172], [6.062, 4.916, 10.236], [7.665, 1.368, 8.004], [1.809, 9.397, 5.914], [8.119, 7.71, 9.666], [6.841, 5.403, 6.896], [6.835, 9.361, 7.923], [8.376, 9.134, 11.948], [0.373, 3.455, 9.842], [6.793, 7.977, 8.778], [0.389, 10.054, 5.388], [3.007, 0.001, 5.681], [4.912, 3.549, 12.988], [3.948, 2.685, 5.672], [2.891, 4.226, 8.887], [1.074, 7.456, 8.117], [0.328, 6.162, 5.351], [9.141, 1.09, 8.678], [9.542, 6.713, 6.229], [4.673, 3.03, 14.495], [3.537, 4.511, 7.445], [1.097, 3.534, 15.601], [5.445, 2.329, 12.044], [10.355, 4.851, 10.512], [3.166, 1.264, 7.836], [1.465, 8.93, 7.477], [0.91, 2.516, 11.08], [4.578, 6.457, 11.813], [2.218, 7.992, 5.152], [10.484, 0.276, 12.398], [6.79, 1.661, 11.44], [8.254, 5.712, 6.116], [3.172, 2.885, 9.798], [6.946, 0.243, 7.053], [0.698, 1.897, 12.549], [9.695, 8.693, 22.698], [2.692, 2.195, 21.129], [7.94, 4.599, 23.125], [7.944, 0.785, 21.61], [9.69, 2.198, 21.126], [4.442, 0.785, 21.613], [2.893, 7.432, 15.698], [0.742, 0.589, 15.703], [2.692, 7.443, 21.113], [0.943, 9.837, 23.13], [7.968, 6.34, 19.54], [7.946, 9.842, 23.131], [9.694, 4.916, 21.31], [6.194, 8.694, 22.702], [6.192, 10.17, 21.321], [0.945, 6.031, 21.593], [6.089, 4.669, 12.895], [7.864, 1.087, 19.478], [4.44, 9.841, 23.136], [9.941, 8.833, 17.254], [9.698, 7.444, 21.11], [2.694, 3.449, 22.711], [6.193, 3.452, 22.706], [7.941, 2.156, 23.082], [2.662, 2.425, 19.036], [9.692, 3.45, 22.708], [9.695, 10.17, 21.314], [7.636, 3.304, 15.367], [4.478, 4.866, 17.884], [7.785, 4.577, 16.92], [4.445, 2.154, 23.086], [4.472, 6.236, 19.484], [4.274, 10.243, 17.45], [0.944, 0.784, 21.608], [9.575, 2.476, 19.004], [0.97, 6.305, 19.36], [0.943, 7.395, 23.069], [9.682, 7.501, 18.988], [0.944, 4.593, 23.126], [0.933, 4.808, 17.161], [4.374, 6.282, 15.156], [9.574, 6.126, 17.447], [6.193, 4.917, 21.305], [7.946, 7.401, 23.064], [6.189, 2.196, 21.126], [2.695, 4.914, 21.312], [2.61, 7.596, 19.014], [7.944, 6.034, 21.591], [2.863, 6.243, 17.476], [4.445, 4.598, 23.127], [9.628, 3.601, 17.113], [2.693, 8.692, 22.701], [0.99, 1.074, 19.523], [8.122, 10.15, 17.26], [0.939, 2.15, 23.083], [2.597, 0.982, 17.597], [6.211, 0.408, 13.964], [7.834, 3.551, 18.845], [6.195, 7.447, 21.112], [2.512, 8.897, 17.264], [10.053, 8.566, 14.209], [4.457, 3.528, 19.368], [2.514, 8.888, 14.24], [0.945, 8.824, 19.29], [4.447, 7.4, 23.064], [4.165, 0.866, 15.644], [6.188, 2.234, 18.976], [2.693, 10.168, 21.317], [5.893, 3.492, 17.225], [4.46, 0.952, 19.334], [4.444, 6.033, 21.592], [0.916, 10.291, 17.866], [6.2, 6.136, 17.447], [8.034, 6.029, 15.346], [10.179, 2.754, 13.401], [6.281, 7.453, 19.069], [7.724, 8.558, 16.022], [8.252, 0.833, 15.636], [9.516, 7.406, 15.714], [6.208, 7.22, 15.52], [4.731, 8.797, 15.867], [9.702, 0.894, 17.772], [6.327, 1.747, 15.353], [1.976, 1.298, 13.414], [9.702, 2.317, 15.342], [0.983, 6.553, 15.752], [0.911, 3.562, 18.891], [7.799, 8.753, 18.8], [4.467, 9.939, 14.026], [2.722, 2.324, 15.381], [2.935, 3.67, 17.29], [0.878, 9.974, 14.09], [4.663, 8.647, 18.715], [6.212, 0.707, 17.321]]}, "run_times": ["melt and quench of 2 cells with the learned potential PET-MAD, 64 runs (166 atoms): 2,500 to 6,075 s each on 4 vCPUs (AMD EPYC, Intel Xeon).", "r²SCAN relaxation, 127 runs (166 atoms): 131 to 1,155 s each on 16 vCPUs (AMD EPYC, Intel Xeon).", "HSE06 single point, 4 runs (166 atoms): 437 to 1,219 s each on 16 vCPUs (AMD EPYC, Intel Xeon)."]}